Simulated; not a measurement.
{"formula": "LiScZrS4", "space_group": "Imma", "property": "Bader charges", "method": {"name": "r²SCAN, with Bader's analysis of the density", "program": "our DFT code", "known_error": "In our tests on over 100 crystals, our DFT code's and VASP's mean charges of an element differed by 0.01 e in the median, and by about 0.3 e at most, in perchlorates, where our DFT code's match a calculation with all the electrons."}, "notes": ["A Bader charge is not an oxidation state: in a salt it's usually smaller, and in an alloy it also counts how the atoms share the space.", "Our own script averages the atoms' charges, and gives any maximum of the density on a bond between two like atoms of a non-metal or metalloid to those atoms.", "The remaining notes are on the crystal's structure and ground state.", "The gap in r²SCAN is typically 20 to 30% too narrow, by our tests."], "structure": {"cell": {"a": 7.52, "b": 7.513, "c": 10.626}, "sites": [["Li", "4e", 0, 0.25, 0.6188], ["Sc", "4a", 0, 0, 0], ["Zr", "4c", 0.25, 0.25, 0.25], ["S", "8h", 0, 0.0145, 0.2448], ["S", "8i", 0.2347, 0.25, 0.0096]], "relaxed_in": "r²SCAN", "starting_structure": "a calculated one from the Alexandria database"}, "values": {"mean_charges_e": {"Li": 0.89, "Sc": 1.89, "Zr": 2.24, "S": -1.25}, "mean_basin_volumes_Å3": {"Li": 3.8, "Sc": 10.1, "Zr": 12.4, "S": 31.0}}, "ground_state": {"method": "r²SCAN", "program": "our DFT code", "energy_above_hull_meV_per_atom": 0, "magnetic_order": "none"}, "run_times": {"this_property": ["Our DFT code, r²SCAN single point with Bader charges (14 atoms, 5×5×5 k-mesh): 30 s on 4 vCPUs (Intel Xeon)."]}}